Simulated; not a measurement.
{"subject": "A step of wet etching: the Si–O bond of SiH₂(GeH₃)–OH, attacked in water by F⁻, with 3 further water molecules", "context": "The cluster is a free molecule that stands for one site of SiGe, with no lattice to hold it. The etchant is met in ammonium fluoride and buffered HF. Clusters and etchants are crossed systematically, so this needn't be a workable etch, and one step's rate isn't a film's etch rate.", "cluster_smiles": "[GeH3][SiH2:1][OH:2]", "etchant_smiles": "[F-:3]", "numbered_atoms": "1 is the centre, 2 leaves it, and 3 or an atom like it attacks. Protons on N, O, S and halogens are free to move, so the names are of the starting forms.", "total_charge": -1, "method": {"search": "A learned potential (OrbMol-v2), with a correction for the solvent that we fitted to DFT, searched at random for the complexes, intermediates and saddles, with protons passing directly or by way of the other molecules. It kept only paths on which the named etchant breaks the named bond, though a water may bind the centre too, and which leave the cluster's other bonds whole. So an attack by another of the molecules, on another bond or on a capping group may be faster. Most of that search ran on a quicker network that we taught to copy the potential, which then refined the lowest. All structures are closed shells, so no path by way of radicals, or of the solid's own electrons and holes, was searched.", "structures_and_vibrations": "B3LYP-D4 in PySCF, in a C-PCM continuum of water with SMD's radii (but at least 2 Å for metals), then converged the lowest candidates, followed each saddle downhill to both its ends by relaxations in short steps, and gave the vibrations, by differences of its forces. Its basis is def2-SVP on H to F, and def2-TZVP on heavier atoms without the main groups' f functions, with diffuse functions on N, chalcogens and halogens. Every structure, vibration and energy here is from DFT or beyond. ", "energies": "Final energies are single points by PySCF, in the def2-TZVPD basis with density fitting, in SMD's continuum of water at 25 °C, with SMD18's radii for Br and I and at least 2 Å for each metal. Elements past Kr have def2's scalar-relativistic core potentials, and there is no other relativity, no spin–orbit coupling and no counterpoise correction. The second continuum is C-PCM, with 1.2 times the van der Waals radii (1.32 Å for H, and at least 2.4 Å for metals) and no surface tensions. The values in a vacuum are on the same structures. There most ions with two or more negative charges don't bind their last electrons, which only the basis holds in. CCSD(T) is a composite estimate of its basis limit in a vacuum, with ωB97M-V's solvation energy added: Hartree–Fock in quadruple zeta, MP2's correlation extrapolated from triple and quadruple zeta (both by PySCF), and Psi4's DLPNO-CCSD(T) less its local MP2 in triple zeta, with its normal cut-offs, but for a tight one on pairs and looser ones on triples. The bases are jun-cc-pV(n+d)Z for H, B to F and Al to Cl, cc-pwCVnZ for the d block, and aug-cc-pwCVnZ less its highest diffuse shell for the heavier p block, with core potentials from Cu on. The d block's outer cores and the heavier p block's d shells are correlated, and other cores are frozen. On 14 small reactions of ours, the local approximation was 0.014 eV (0.6% of their mean size) from canonical CCSD(T) on average, and at most 0.04 eV (3%), and bound every complex a little too weakly.", "charges_and_bond_orders": "Charges, Wiberg's bond orders (both in intrinsic atomic orbitals) and frontier levels are ωB97M-V's in SMD. Atoms are numbered by their lines in that point's own structure, and angles are in degrees.", "free_energies": "A free energy adds to each method's energy the zero-point and thermal terms of a rigid rotor and harmonic oscillator, with Grimme's free-rotor entropy for soft modes, at 1 mol/L. Each state is the lowest arrangement that was found for it, with no symmetry number or entropy of conformers, so values are for one bond. Changes of conformer and of hydrogen bonds, the moves of protons away from an intermediate's centre or within the reactants' and products' complexes, and a metal's uptake of water are all taken to be fast.", "barriers_and_rates": "The barrier is the largest rise in free energy along the path, from the separate reactants, their complex, or any intermediate that is reached before that rise's top. B3LYP-D4, with estimated thermal terms, judges which minima off the path are so reached. But where such a minimum seemed deep enough to raise the barrier, and its way in lay within about 30 kJ/mol of that top, ωB97M-V at 25 °C settles it for all methods. Every method's barrier is along the path that is lowest by ωB97M-V, which needn't be its own lowest. Rates are Eyring's, with no tunnelling or recrossing. The continuum is that of pure water at 25 °C at every temperature, which is a rough stand-in for a hot or concentrated bath, and its own entropy is counted in the energy. Bringing molecules together costs a gas's entropy here, so a barrier from the separate reactants probably grows too fast with temperature, by roughly 15 kJ/mol in 100 K, and these rates give no reliable activation energy."}, "known_errors": "These calculations missed their check against measurements, in every method. On 31 measured rates of molecules in water, ωB97M-V's barriers are 13 kJ/mol (17%) off on average, which is over a hundredfold in rate. It orders 49 of 53 clearly different pairs of molecules' rates rightly, but its differences are about as far off as the measured ones are large. Against 19 etch rates of Si, Ge and their compounds, each taken as one site's barrier, it's 27 kJ/mol (30%) off, and orders only 16 of 21 clear pairs rightly, so it doesn't predict selectivities. Its 22 activation energies are 30 kJ/mol (51%) too low on average. No molecule tested an oxidation, fluoride's attack on Si, or any bond of Si or Ge but Si–O, and nothing tested HfO₂, ZrO₂, a low-k film or any III–V compound but AlN. For Si–O bonds, ωB97M-V's barriers are 13 kJ/mol (19%) too high on average for four methylsiloxanes with H₃O⁺ and OH⁻, but 30 (30%) too low against six etch rates of silica. In our own tests, three new searches in place of the one, with an earlier and less thorough way of following them up, moved 102 barriers by 4 kJ/mol (6%) on average, 13 of them by over 10, and by at most 26. Converging and vibrating the structures again in a triple-zeta basis on every atom moved 21 smaller cases' barriers by 1.2 kJ/mol (1.4%) on average, and by at most 4. The forces leave out the grid's response. Adding it, on a finer grid, moved 34 structures' free energies by 0.3 kJ/mol on average (0.4% of a typical barrier), and by at most 3.", "separate_reactants": {"about": "The zero of every level is the cluster alone at 1 mol/L, and the etchant together with its waters at 1 mol/L, each in the continuum.", "cluster": {"centre": "Si2", "centre's_charge": 0.92, "centre's_neighbours": [{"atoms": "Si2–O1", "group": "OH, which leaves", "length_ang": 1.669, "bond_order": 0.75, "charge": -0.91, "hydrogen_bonds_accepted": 0}, {"atoms": "Si2–Ge3", "group": "GeH₃", "length_ang": 2.392, "bond_order": 0.96, "charge": 0.18, "angle_from_the_leaving_atom": 112}, {"atoms": "Si2–H5", "group": "H", "length_ang": 1.482, "bond_order": 0.93, "charge": -0.16, "angle_from_the_leaving_atom": 105}, {"atoms": "Si2–H6", "group": "H", "length_ang": 1.488, "bond_order": 0.9, "charge": -0.18, "angle_from_the_leaving_atom": 110}], "highest_filled_eV": -9.682, "lowest_empty_eV": 0.951}, "etchant_with_its_waters": {"molecules": "F⁻ + 3 H₂O", "highest_filled_eV": -11.043, "imaginary_modes_counted_as_real_per_cm": ["44i"]}}, "mechanism": "associative: the centre takes a new group, and the bond breaks afterwards", "lowest_path_found": [{"point": "the reactants' complex", "molecules": "GeSiH₆O + F⁻ + 3 H₂O", "free_energy_at_25_C_kJ_per_mol": {"ωB97M-V": 21.2, "PBE0-D3(BJ)": 18.6, "r²SCAN-D4": 15.2, "LC-ωPBE-D3(BJ)": 23.9, "CCSD(T)": 22.9, "ωB97M-V in C-PCM": 20.2}, "energy_without_thermal_terms_by_ωB97M-V_kJ_per_mol": -43.7, "centre": "Si2", "centre's_charge": 0.9, "centre's_neighbours": [{"atoms": "Si2–O3", "group": "OH, which leaves", "length_ang": 1.655, "bond_order": 0.77, "charge": -0.93, "hydrogen_bonds_accepted": 1}, {"atoms": "Si2–Ge1", "group": "GeH₃", "length_ang": 2.395, "bond_order": 0.95, "charge": 0.16, "angle_from_the_leaving_atom": 112}, {"atoms": "Si2–H11", "group": "H", "length_ang": 1.485, "bond_order": 0.92, "charge": -0.16, "angle_from_the_leaving_atom": 107}, {"atoms": "Si2–H12", "group": "H", "length_ang": 1.489, "bond_order": 0.9, "charge": -0.18, "angle_from_the_leaving_atom": 111}]}, {"point": "held point 1", "what": "No lower saddle was found for this part, in which Si2–F4 forms. In its place this is the structure relaxed with Si2–F4 held apart, from which DFT falls to the bonded side when it's let go.", "force_left_on_that_bond_eV_per_ang": 0.09, "free_energy_at_25_C_kJ_per_mol": {"ωB97M-V": 48.4, "PBE0-D3(BJ)": 49.4, "r²SCAN-D4": 45.5, "LC-ωPBE-D3(BJ)": 51.3, "CCSD(T)": 53.1, "ωB97M-V in C-PCM": 47.2}, "energy_without_thermal_terms_by_ωB97M-V_kJ_per_mol": -16.8, "centre": "Si2", "centre's_charge": 0.9, "centre's_neighbours": [{"atoms": "Si2–O3", "group": "OH, which leaves", "length_ang": 1.675, "bond_order": 0.73, "charge": -0.92, "hydrogen_bonds_accepted": 0}, {"atoms": "Si2–Ge1", "group": "GeH₃", "length_ang": 2.394, "bond_order": 0.95, "charge": 0.18, "angle_from_the_leaving_atom": 111}, {"atoms": "Si2–F4", "group": "F", "length_ang": 3.277, "bond_order": 0, "charge": -0.74, "hydrogen_bonds_accepted": 2, "angle_from_the_leaving_atom": 175}, {"atoms": "Si2–H11", "group": "H", "length_ang": 1.485, "bond_order": 0.9, "charge": -0.18, "angle_from_the_leaving_atom": 110}, {"atoms": "Si2–H12", "group": "H", "length_ang": 1.48, "bond_order": 0.93, "charge": -0.16, "angle_from_the_leaving_atom": 104}]}, {"point": "intermediate 1", "what": "an adduct", "molecules": "GeSiH₆OF⁻ + 3 H₂O", "free_energy_at_25_C_kJ_per_mol": {"ωB97M-V": 30.2, "PBE0-D3(BJ)": 36.2, "r²SCAN-D4": 31.1, "LC-ωPBE-D3(BJ)": 38.1, "CCSD(T)": 36.5, "ωB97M-V in C-PCM": 22.6}, "energy_without_thermal_terms_by_ωB97M-V_kJ_per_mol": -41.5, "centre": "Si2", "centre's_charge": 0.96, "centre's_neighbours": [{"atoms": "Si2–O3", "group": "OH, which leaves", "length_ang": 1.807, "bond_order": 0.52, "charge": -0.92, "hydrogen_bonds_accepted": 1}, {"atoms": "Si2–Ge1", "group": "GeH₃", "length_ang": 2.41, "bond_order": 0.92, "charge": 0.12, "angle_from_the_leaving_atom": 95}, {"atoms": "Si2–F4", "group": "F", "length_ang": 1.849, "bond_order": 0.36, "charge": -0.67, "hydrogen_bonds_accepted": 1, "angle_from_the_leaving_atom": 175}, {"atoms": "Si2–H11", "group": "H", "length_ang": 1.486, "bond_order": 0.89, "charge": -0.2, "angle_from_the_leaving_atom": 88}, {"atoms": "Si2–H12", "group": "H", "length_ang": 1.49, "bond_order": 0.9, "charge": -0.2, "angle_from_the_leaving_atom": 95}]}, {"point": "held point 2", "what": "No lower saddle was found for this part, in which Si2–O3 breaks and H13 moves from O6 to O3. In its place this is the structure relaxed with Si2–O3 held apart, from which DFT falls to the bonded side when it's let go.", "force_left_on_that_bond_eV_per_ang": 0.07, "free_energy_at_25_C_kJ_per_mol": {"ωB97M-V": 82.8, "PBE0-D3(BJ)": 82.0, "r²SCAN-D4": 78.5, "LC-ωPBE-D3(BJ)": 87.2, "CCSD(T)": 84.7, "ωB97M-V in C-PCM": 90.3}, "energy_without_thermal_terms_by_ωB97M-V_kJ_per_mol": 28.7, "centre": "Si2", "centre's_charge": 0.95, "centre's_neighbours": [{"atoms": "Si2–O3", "group": "OH₂, which leaves", "length_ang": 3.368, "bond_order": 0.04, "charge": -0.87, "hydrogen_bonds_accepted": 0}, {"atoms": "Si2–Ge1", "group": "GeH₃", "length_ang": 2.39, "bond_order": 0.97, "charge": 0.2, "angle_from_the_leaving_atom": 80}, {"atoms": "Si2–F4", "group": "F", "length_ang": 1.646, "bond_order": 0.59, "charge": -0.6, "hydrogen_bonds_accepted": 0, "angle_from_the_leaving_atom": 173}, {"atoms": "Si2–H11", "group": "H", "length_ang": 1.477, "bond_order": 0.92, "charge": -0.16, "angle_from_the_leaving_atom": 70}, {"atoms": "Si2–H12", "group": "H", "length_ang": 1.481, "bond_order": 0.92, "charge": -0.16, "angle_from_the_leaving_atom": 72}], "other_imaginary_modes_counted_as_real_per_cm": ["57i"]}], "barrier": {"at_25_C_kJ_per_mol": {"ωB97M-V": 82.8, "PBE0-D3(BJ)": 82.0, "r²SCAN-D4": 78.5, "LC-ωPBE-D3(BJ)": 87.2, "CCSD(T)": 84.7, "ωB97M-V in C-PCM": 90.3}, "range_over_the_methods_kJ_per_mol": 11.8, "that_range_as_percent_of_ωB97M-V's_barrier": 14, "by_ωB97M-V_it_runs": "from the separate reactants to held point 2", "its_parts_by_ωB97M-V_kJ_per_mol": {"energy_in_a_vacuum": 1.0, "the_continuum": 27.7, "zero_point_energy": 2.2, "thermal_enthalpy": -0.3, "minus_T_times_entropy": 52.3}, "the_same_rise_by_the_structures'_B3LYP-D4_kJ_per_mol": 87.6}, "rates": [{"celsius": 25, "barrier_by_ωB97M-V_kJ_per_mol": 82.8, "log10_of_the_rate_per_second_with_1_mol_per_L_of_etchant": {"ωB97M-V": -1.7, "PBE0-D3(BJ)": -1.6, "r²SCAN-D4": -1.0, "LC-ωPBE-D3(BJ)": -2.5, "CCSD(T)": -2.0, "ωB97M-V in C-PCM": -3.0}, "log10_of_the_dilute_rate_constant_from_the_separate_reactants_by_ωB97M-V_L_per_mol_s": -1.7}, {"celsius": 80, "barrier_by_ωB97M-V_kJ_per_mol": 92.6, "log10_of_the_rate_per_second_with_1_mol_per_L_of_etchant": {"ωB97M-V": -0.8, "PBE0-D3(BJ)": -0.7, "r²SCAN-D4": -0.2, "LC-ωPBE-D3(BJ)": -1.5, "CCSD(T)": -1.1, "ωB97M-V in C-PCM": -1.9}}], "no_products'_complex": "By ωB97M-V at 25 °C, the lowest that was found lies above a held point that already has the products' bonds, so it's left out.", "net_reaction": {"about": "That bond's reaction with the neutral reagent, between separate molecules in the continuum with no explicit water, each at 1 mol/L but for water, which is pure. Against eight measured equilibria, ωB97M-V's net reactions are 28 kJ/mol (109%) too favourable for the four in which HF replaces a borate's OH, and 6 (47%) off on average for the rest. Against the NBS tables (Wagman et al., J. Phys. Chem. Ref. Data 11, Suppl. 2, 1982), ωB97M-V in SMD hydrates a lone HF 14 kJ/mol (43%) too weakly, and a water 4 kJ/mol (16%) too strongly, which by itself makes the side with HF too high.", "smiles": "F + O[SiH2][GeH3] >> F[SiH2][GeH3] + O", "free_energy_at_25_C_kJ_per_mol": {"ωB97M-V": -31.9, "PBE0-D3(BJ)": -29.4, "r²SCAN-D4": -32.2, "LC-ωPBE-D3(BJ)": -30.7, "CCSD(T)": -31.5, "ωB97M-V in C-PCM": -28.1}, "energy_without_thermal_terms_by_ωB97M-V_kJ_per_mol": -41.3}, "other_saddles_or_held_points": {"about": "These are the structures' own B3LYP-D4 energies, with no thermal terms, above the reactants' complex. None is on the paths above.", "list": [{"between": ["intermediate 1", "an adduct"], "is_a_saddle": true, "energy_kJ_per_mol": 67.8, "changing_bonds_ang": ["O–H 1.03", "O–H 1.54", "O–H 1.18", "O–H 1.26"]}, {"between": ["the products' complex", "an adduct"], "is_a_saddle": false, "energy_kJ_per_mol": 81.9, "changing_bonds_ang": ["Si–O 3.37"]}]}, "starts_in_the_search": 9154, "doubts": ["Some of these results are doubtful; see the notes after them."], "series": ["Si–OH, with H or GeH₃ on the centre, in which what changes is the number of GeH₃ groups on the centre", "SiH₂(GeH₃)–OH with each etchant"], "structures_ang": {"the separate cluster": ["O 0.333 -1.542 1.382", "Si -0.451 -0.952 0.032", "Ge 0.114 1.328 -0.421", "H 1.301 -1.498 1.406", "H -1.893 -1.094 0.346", "H -0.136 -1.789 -1.157", "H 1.632 1.480 -0.653", "H -0.284 2.247 0.753", "H -0.616 1.819 -1.689"], "the reactants' complex": ["Ge -1.325 -1.016 1.378", "Si -1.870 -0.281 -0.836", "O -0.521 0.020 -1.747", "F 1.118 1.621 -0.730", "O 1.492 -1.999 -1.460", "O -0.349 2.894 1.021", "O 2.531 -0.212 0.452", "H -2.615 -1.302 2.181", "H -0.519 0.042 2.161", "H -0.490 -2.313 1.354", "H -2.627 -1.347 -1.541", "H -2.739 0.925 -0.748", "H 0.144 0.693 -1.369", "H 1.955 -1.477 -0.767", "H 0.749 -1.410 -1.704", "H -0.659 2.201 1.622", "H 0.220 2.411 0.363", "H 2.036 0.541 0.022", "H 3.469 0.009 0.349"], "held point 1": ["Ge 0.650 2.472 0.399", "Si -0.151 1.057 -1.358", "O 0.160 1.733 -2.859", "F -1.028 -0.183 1.545", "O 0.366 -3.263 0.049", "O 1.284 -1.214 1.742", "O -2.147 -1.988 0.149", "H -0.496 3.017 1.274", "H 1.383 3.695 -0.207", "H 1.656 1.749 1.317", "H 0.475 -0.287 -1.279", "H -1.625 0.921 -1.336", "H 1.079 1.950 -3.076", "H 0.818 -2.595 0.612", "H -0.549 -2.907 -0.012", "H 1.904 -0.574 1.365", "H 0.381 -0.762 1.680", "H -2.421 -1.588 -0.689", "H -1.738 -1.233 0.684"], "intermediate 1": ["Ge 0.180 -1.203 -1.532", "Si -0.033 1.170 -1.168", "O 1.695 1.410 -0.701", "F -1.841 0.945 -1.489", "O 1.907 -0.057 1.546", "O -2.917 -0.164 0.784", "O -0.656 -0.615 2.421", "H 1.650 -1.690 -1.652", "H -0.530 -1.681 -2.828", "H -0.444 -2.054 -0.397", "H -0.427 1.743 0.145", "H 0.029 2.046 -2.371", "H 2.335 1.132 -1.374", "H 2.332 -0.893 1.303", "H 0.251 -0.402 2.085", "H -2.582 0.238 -0.045", "H -2.113 -0.307 1.330", "H -0.742 -0.100 3.237", "H 1.905 0.483 0.707"], "held point 2": ["Ge -1.481 0.811 -1.811", "Si -1.570 1.159 0.552", "O -0.879 -2.136 0.494", "F -1.881 2.759 0.778", "O 1.855 -0.669 2.693", "O 1.548 -1.254 0.157", "O 2.302 1.062 -0.781", "H -0.348 1.652 -2.433", "H -2.816 1.261 -2.438", "H -1.247 -0.670 -2.159", "H -0.303 0.904 1.268", "H -2.695 0.447 1.201", "H 0.070 -1.810 0.325", "H -1.301 -2.129 -0.377", "H 1.194 0.023 2.842", "H 2.149 -1.960 -0.124", "H 1.752 -0.908 1.712", "H 2.001 0.149 -0.448", "H 1.651 1.309 -1.453"]}, "notes_on_the_results": {"doubts": ["The highest point of the climb is held point 2, and no saddle, so the barrier is only a rough one."]}, "run_times": ["search by a learned potential (OrbMol-v2) plus a model of solvation, 2 runs (10 to 19 atoms): 170 to 953 s each on 16 vCPUs (AMD EPYC, Intel Xeon).", "convergence of saddles, with the descents to their ends, by B3LYP-D4 in C-PCM water, in PySCF, 4 runs (19 atoms): 333 to 442 s each on 8 vCPUs (AMD EPYC).", "relaxation of the lowest candidates by B3LYP-D4 in C-PCM water, in PySCF, 3 runs (19 atoms): 193 to 344 s each on 8 vCPUs (AMD EPYC).", "vibrations by B3LYP-D4 in C-PCM water, in PySCF, 5 runs (19 atoms): 262 to 393 s each on 16 vCPUs (AMD EPYC, Intel Xeon).", "def2-TZVPD single points in PySCF, in four functionals in SMD water, and in ωB97M-V also in C-PCM and a vacuum, 12 runs (2 to 19 atoms): 11 to 391 s each on 4 vCPUs (AMD EPYC, Intel Xeon).", "search by a learned potential (OrbMol-v2) plus a model of solvation, 4 runs (2 to 9 atoms): 10 to 30 s each on 4 vCPUs (AMD EPYC).", "relaxation of the lowest candidates by B3LYP-D4 in C-PCM water, in PySCF, 5 runs (2 to 10 atoms): 12 to 149 s each on 4 vCPUs (AMD EPYC, Intel Xeon).", "vibrations by B3LYP-D4 in C-PCM water, in PySCF, 5 runs (2 to 10 atoms): 7 to 129 s each on 4 vCPUs (AMD EPYC, Intel Xeon)."]}